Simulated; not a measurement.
{"material": "amorphous Si₃₉Ca₃₇B₂₄ oxide", "family": "silicate glasses and oxynitrides", "design": {"base": "B", "second": "Ca", "second_percent": 37, "third": "Si", "third_percent": 39, "fourth": null, "fourth_percent": 0, "nitrogen": 0}, "nominal_atomic_percent": {"B": 9.56, "Ca": 14.74, "O": 60.16, "Si": 15.54}, "method": "One cell of this glass, which learned potentials quenched from the melt and DFT then relaxed. One cell's values scatter about the glass's. Springs kept the hot anions from pairing. So fast a quench leaves more disorder than a real glass has, and the composition may really crystallise or unmix. VASP then calculated the cells in r²SCAN+rVV10 at one k-point, without spin. A cell counts as relaxed if no force is over 0.15 eV/Å. A learned potential proposes how the ions follow a strain or a field, and directions in which it slides are pinned. That can leave one cell's modulus a fifth too high. The moduli are Voigt's averages, an upper bound. Neighbours are counted within 1.32 times the cation's usual distance to its three nearest anions, and their means are over the cations. The mean bond length averages each kind of bond's median. The formation energy is from the elements' crystals and molecules, whose runs had their own cutoff and k-meshes, with no correction. The electrons' responses are plain r²SCAN's. The spectrum is of independent electrons on a finer mesh, with the empty bands raised by HSE06's shift. Tauc's line is fitted where α is 30,000 to 200,000 per cm, and no gap is given where it ends well below the cells' lowest transitions. The index is at 633 nm, from ε∞ in a finite field, with that spectrum's dispersion.", "check_against_measurements": {"summary": "Against measurements on dense films and bulk glasses of oxides and oxynitrides, this method's mean error, and its root-mean-square error in a change, were: density 1% low and 5% (45 cases); Young's modulus 18% low and 21% (29 cases); index 1% high and 3% (34 cases); dielectric constant κ 3% low and 37% (76 cases); Tauc gap 13% low and 23% (31 cases, and 1 with no value). Over amorphous materials of all sorts, they were 1% high and 2% for 50 bond lengths, and 1% high and 13% for 53 coordination numbers. No formation energy or thermal conductivity was compared.", "properties": {"density": {"bar": "met", "least_change_taken_as_resolved": "12%"}, "Young's modulus": {"bar": "missed, with an error in a change of 21% (23% among films), against a bar of 11% and 64% for predicting no change", "least_change_taken_as_resolved": "26%"}, "refractive index": {"bar": "missed, with an error in a change of 4.1% among films, against a bar of 3.5% and 19% for predicting no change", "least_change_taken_as_resolved": "7%"}, "dielectric constant κ": {"bar": "missed, with an error in a change of 37% (45% among films), against a bar of 15% and 90% for predicting no change", "least_change_taken_as_resolved": "57%"}, "Tauc gap": {"bar": "missed, with an error in a change of 23%, against a bar of 9% and 39% for predicting no change", "least_change_taken_as_resolved": "26%"}, "mean bond length": {"bar": "missed, with an error in a change of 2.7% among films, against a bar of 2% and 22% for predicting no change", "least_change_taken_as_resolved": "4%"}, "mean coordination number": {"bar": "missed, with an error in a change of 13% (15% among films), against a bar of 10% and 69% for predicting no change", "least_change_taken_as_resolved": "17%"}}}, "atoms_in_the_cell": {"B": 10, "Ca": 15, "O": 62, "Si": 16}, "density_g_per_cm3": 2.643, "youngs_modulus_gpa": 48.978, "mean_coordination": 4.634, "mean_bond_length_angstrom": 1.982, "formation_energy_ev_per_atom": -3.052, "static_dielectric_constant": 7.64, "refractive_index": 1.605, "tauc_gap_ev": 6.749, "bulk_modulus_gpa": 50.316, "shear_modulus_gpa": 18.306, "electronic_dielectric_constant": 2.537, "hse06_gap_between_levels_at_gamma_ev": 6.062, "failures": [], "structure_from_the_learned_potential": {"cubic_cell_side_angstrom": 11.149, "positions_angstrom": {"B": [[2.065, 4.154, 4.137], [3.6, 8.262, 7.216], [0.279, 8.522, 10.889], [2.688, 1.948, 3.489], [7.154, 7.074, 5.202], [1.706, 3.821, 8.597], [4.099, 4.333, 10.689], [8.985, 3.516, 3.732], [7.149, 10.136, 8.238], [2.781, 4.432, 6.298]], "Ca": [[11.09, 11.124, 7.013], [7.421, 4.645, 9.865], [9.663, 8.861, 3.908], [9.924, 0.77, 1.602], [10.297, 6.046, 1.267], [2.077, 6.525, 9.505], [4.646, 11.112, 3.022], [3.383, 10.898, 5.831], [1.837, 3.017, 0.684], [4.668, 6.094, 3.968], [9.338, 7.21, 8.51], [1.772, 8.478, 2.087], [5.218, 5.486, 7.622], [6.47, 10.7, 0.109], [8.629, 2.935, 7.3]], "O": [[7.072, 9.549, 6.956], [0.189, 10.217, 2.463], [8.935, 7.815, 2.041], [9.025, 11.064, 3.7], [0.2, 7.326, 3.258], [9.488, 1.267, 6.102], [1.869, 3.805, 5.45], [5.111, 4.662, 9.884], [5.517, 10.659, 4.99], [3.555, 1.512, 4.356], [4.274, 3.202, 0.482], [1.166, 9.591, 11.022], [0.728, 7.35, 0.201], [10.163, 8.724, 10.377], [8.783, 10.955, 11.12], [2.454, 0.208, 9.702], [2.383, 8.994, 7.055], [6.203, 7.698, 2.083], [2.845, 4.824, 10.739], [6.008, 4.758, 2.896], [10.682, 5.429, 4.968], [0.612, 1.088, 0.297], [6.893, 0.427, 8.247], [1.984, 0.868, 7.195], [7.631, 5.842, 0.94], [6.857, 6.799, 8.933], [2.409, 10.044, 3.896], [4.354, 1.384, 8.199], [4.977, 7.635, 10.816], [10.988, 9.088, 6.078], [4.72, 9.703, 1.262], [8.576, 9.827, 8.668], [10.885, 10.952, 9.344], [11.001, 4.002, 0.362], [7.437, 8.291, 11.043], [9.023, 5.296, 7.155], [2.417, 3.283, 3.159], [8.612, 3.98, 4.974], [9.361, 3.22, 9.39], [2.554, 4.406, 7.683], [0.586, 4.484, 8.978], [6.962, 3.435, 0.749], [6.515, 3.056, 8.051], [5.953, 1.652, 10.272], [3.861, 5.021, 5.821], [6.773, 8.338, 4.758], [6.187, 9.471, 9.213], [1.49, 7.054, 5.654], [3.73, 7.248, 8.051], [1.854, 5.423, 3.682], [8.523, 6.807, 4.988], [0.459, 7.474, 8.118], [9.627, 5.691, 10.129], [8.676, 4.227, 2.599], [1.939, 1.121, 2.637], [4.595, 8.747, 6.37], [6.305, 6.206, 5.704], [5.793, 1.22, 1.61], [3.674, 7.35, 2.099], [2.065, 2.628, 9.178], [9.703, 2.361, 3.589], [0.294, 0.58, 4.607]], "Si": [[5.931, 1.676, 8.619], [0.731, 6.372, 4.414], [1.202, 10.991, 3.423], [10.408, 4.26, 10.021], [7.195, 4.576, 1.918], [9.804, 0.987, 4.57], [0.959, 8.152, 6.76], [6.012, 9.378, 5.775], [6.286, 7.962, 9.864], [4.809, 8.098, 1.269], [5.689, 2.401, 0.564], [1.019, 11.118, 10.422], [7.599, 7.468, 1.302], [9.502, 10.187, 9.929], [9.182, 5.422, 5.589], [2.756, 1.287, 8.512]]}}, "structure_relaxed_by_dft": {"cubic_cell_side_angstrom": 11.055, "positions_angstrom": {"B": [[1.902, 4.299, 4.041], [3.657, 8.314, 7.169], [0.306, 8.31, 10.885], [2.607, 2.161, 3.482], [6.907, 7.125, 5.027], [1.754, 3.642, 8.517], [4.052, 4.366, 10.555], [8.922, 3.463, 3.699], [7.204, 10.119, 8.147], [2.637, 4.311, 6.156]], "Ca": [[10.904, 10.897, 7.009], [7.371, 4.653, 9.584], [9.28, 8.829, 3.833], [10.049, 1.113, 1.421], [10.15, 5.755, 1.173], [2.627, 6.91, 9.921], [4.684, 0.076, 3.019], [3.354, 10.97, 5.775], [1.895, 2.977, 0.624], [4.512, 5.795, 3.686], [9.45, 7.154, 8.441], [1.649, 8.4, 2.243], [5.083, 5.412, 7.403], [6.549, 10.639, 0.136], [8.441, 2.779, 7.169]], "O": [[7.135, 9.509, 6.869], [0.21, 10.262, 2.302], [8.867, 7.599, 2.032], [8.847, 11.037, 3.531], [0.157, 7.695, 3.75], [9.296, 1.115, 6.045], [1.626, 3.825, 5.31], [5.039, 4.756, 9.748], [5.547, 10.82, 5.013], [3.527, 1.652, 4.252], [4.267, 3.241, 0.428], [1.336, 9.285, 10.875], [0.65, 7.19, 0.472], [10.102, 8.602, 10.384], [8.836, 10.925, 0.028], [2.617, 11.049, 9.511], [2.374, 8.929, 7.045], [6.11, 7.433, 2.041], [2.783, 4.836, 10.639], [5.974, 4.523, 2.732], [10.413, 5.458, 4.98], [0.959, 0.946, 0.287], [6.97, 0.515, 8.098], [1.856, 0.903, 7.154], [7.597, 5.717, 0.819], [6.852, 6.808, 8.803], [2.46, 10.138, 3.749], [4.343, 1.208, 7.903], [4.894, 7.671, 10.654], [10.732, 8.679, 6.697], [4.862, 9.642, 1.34], [8.593, 9.805, 8.639], [10.934, 10.774, 9.33], [10.799, 3.626, 0.328], [7.349, 8.236, 10.974], [8.716, 5.234, 7.124], [2.508, 3.531, 3.085], [8.411, 3.93, 4.891], [9.15, 3.027, 9.253], [2.546, 4.178, 7.533], [0.514, 4.072, 8.803], [6.983, 3.34, 0.541], [6.334, 3.079, 7.905], [5.761, 1.578, 10.078], [3.712, 4.88, 5.617], [6.704, 8.454, 4.633], [6.196, 9.492, 9.112], [1.409, 6.783, 5.984], [3.889, 7.296, 7.987], [1.572, 5.569, 3.645], [8.254, 6.746, 4.91], [0.832, 7.274, 8.574], [9.619, 5.482, 9.995], [8.643, 4.102, 2.503], [1.615, 1.44, 2.801], [4.577, 8.924, 6.327], [5.956, 6.312, 5.432], [5.77, 1.246, 1.535], [3.555, 7.289, 1.916], [2.306, 2.547, 9.208], [9.742, 2.371, 3.642], [0.188, 0.337, 4.66]], "Si": [[5.852, 1.641, 8.432], [0.581, 6.463, 4.641], [1.148, 10.99, 3.362], [10.286, 3.987, 9.862], [7.18, 4.423, 1.767], [9.663, 0.92, 4.512], [1.038, 7.918, 7.125], [6.015, 9.485, 5.723], [6.249, 7.962, 9.715], [4.785, 8.049, 1.247], [5.643, 2.382, 0.448], [1.228, 10.839, 10.323], [7.529, 7.315, 1.26], [9.522, 10.09, 9.919], [8.904, 5.384, 5.556], [2.782, 1.191, 8.412]]}}, "run_times": ["melt and quench on the learned potential PET-MAD-S 1.6 (with VASP's single points, to correct its pressure), 6 runs (103 to 105 atoms): 4,679 to 8,421 s each on 4 vCPUs (AMD EPYC, Intel Xeon).", "r²SCAN+rVV10 relaxation in VASP, 6 runs (103 to 105 atoms): 500 to 1,407 s each on 16 vCPUs (AMD EPYC).", "r²SCAN response to a field in VASP, 4 runs (103 atoms): 712 to 1,566 s each on 16 vCPUs (AMD EPYC, Intel Xeon).", "r²SCAN+rVV10 force constants in VASP, 4 runs (103 atoms): 471 to 622 s each on 16 vCPUs (AMD EPYC, Intel Xeon).", "r²SCAN+rVV10 elastic constants in VASP, 6 runs (103 to 105 atoms): 685 to 991 s each on 16 vCPUs (AMD EPYC, Intel Xeon).", "HSE06 levels in VASP, 4 runs (103 atoms): 115 to 232 s each on 16 vCPUs (AMD EPYC, Intel Xeon).", "r²SCAN optical spectrum in VASP, 4 runs (103 atoms): 424 to 528 s each on 16 vCPUs (AMD EPYC, Intel Xeon)."]}